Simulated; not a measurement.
{"film": "amorphous Ga–Zn oxide (Ga:Zn = 5:1)", "defect": "an oxygen vacancy", "method": "Plane-wave PAW DFT in VASP 6.6.1, with the potentials In_d, Ga_d_GW, Zn, O and H, at 450 eV, in a periodic amorphous cell of about 72 metal atoms, made self-consistent at the one k-point (¼, ¼, ¼). Each run begins with a rough one in PBEsol, which in a charged cell gives a BRMIX warning, as it starts from neutral atoms. Every run is a single point at a structure that r²SCAN relaxed in our DFT code, in a cell that a learned potential had quenched. A defect's structure is a minimum from a search about one site. It needn't be the lowest there, nor its charge the stable one. The cell has one defect for about 100 O, and a uniform background cancels any charge. Its O are matched to the perfect film's by the least movement, which also names any vacant site, and a distance from the defect is from the nearest of that site and its H. The O K edge is the absorption of X-rays by one O's 1s electron, in the dipole approximation, as the mean of three polarisations. The cell is made self-consistent, without spin, with a whole 1s electron or half of one taken from that O and from the cell, in the meta-GGA r²SCAN or LAK. With that density held, the empty levels are found at four special k-points. A line's energy is its level, plus the cost in total energy of the whole hole in the same functional, plus one constant for each method, which puts crystalline ZnO's highest peak at 537.6 eV, the median of seven published spectra, which span 1.1 eV. Lines are Gaussians, 1 eV wide at half height, and there are no vibrations or excitations of a second electron. Everything is for 528 to 548 eV. The edge is where the cross-section first reaches 0.25 Mb, the mean energy is weighted by it, and a peak is a maximum that stands out by 3% of the highest. An initial-state shift is the depth of r²SCAN's 1s level with no hole, less the mean in the perfect cell. For that, the levels of the half of the atoms that lie furthest from the defect are aligned with the perfect cell's. The O is the hydroxyl's, or at a vacancy the one within 4 Å whose level the vacancy changes most, up or down. It's compared with the O at the same site of the perfect film. A film's spectrum would be the mean over all its O. In, Ga and Zn count as bonded to O within 2.65, 2.35 and 2.5 Å, and to H within 2.45, 2.2 and 2.25, and H to O within 1.3.", "film's_making": "The film is modelled by 8 cubic, periodic and stoichiometric cells of 174 atoms, with no surface and no hydrogen of their own. A learned potential cooled each from a melt, at 10 K/ps from 1,900 to 700 K, at no pressure. r²SCAN relaxed the cells to zero pressure, though a cube keeps a shear stress of about 1 GPa, and aged them: it put a vacancy (neutral, and +2) or a proton at each O, or a hydride beside each metal atom, relaxed, undid that and relaxed again, and kept any form that was over 0.04 eV lower with no O–O or metal–metal bond. A wider search can still find lower ones. A sputtered or ALD film isn't made so, and its structure may differ.", "known_errors": "At three sites in r²SCAN with a whole hole, a 3×3×3 mesh in place of the four k-points changed the cross-section by 1% on average, and moved the edge and peaks by at most 0.1 eV, though a faint peak can come or go. No larger cell was tried, and no second code has repeated a spectrum.", "lab_check": "Six measured peaks of crystalline β-Ga₂O₃, In₂O₃ and Mg(OH)₂ were compared with our nearest ones. On the scale that we had fixed beforehand, from the highest peaks of ZnO and MgO, r²SCAN's with a whole hole were 1.0 eV off on average, or 30% of the peaks' spacing, which misses our bar of 15%. That matched different peaks of MgO, so after seeing the spectra we set the scale here on ZnO alone. On it the miss is 0.5 eV (15%) with a whole hole in either functional, which is no fresh test. Half a hole does as well on the oxides, but gives no separate first peak in the hydroxide. The heights weren't checked, and we found no measured spectrum of a film like these or of a defect.", "series": "O K edges: oxygen vacancies in amorphous Ga–Zn oxide (Ga:Zn = 5:1)", "cell": {"name": "cell 7, site 171", "atoms_with_no_defect": "Ga60 Zn12 O102", "side_Å": 12.86, "film's_density_g/cm³": 5.2}, "charge": "0", "metals_about_the_vacant_site_in_the_perfect_film": "Ga2Zn", "atoms_within_4_Å_of_the_defect_or_described_below,_by_their_numbers_in_this_cell,_xyz_in_Å": "the vacant site: 0.00 0.00 0.00; Zn 65: -1.00 -0.31 1.20; Ga 52: 0.13 -1.44 -0.90; Ga 24: 1.33 1.04 -0.25; O 97: 1.26 1.13 -2.13; O 83: 2.72 -0.09 0.26; O 145: -1.69 -2.14 -0.71; O 111: -2.57 0.83 1.09; O 148: 0.03 -1.20 -2.76; O 95: 1.02 -2.98 -0.41; O 142: -1.22 -2.09 2.08; O 116: 1.66 2.70 0.47; Ga 5: -0.37 0.76 -3.10; O 158: -2.23 0.22 -2.45; O 96: -1.13 0.34 3.24; O 112: -0.44 2.52 2.43; Ga 34: -3.00 -1.23 -1.68; Zn 62: 2.97 -0.44 2.22; Ga 44: -1.73 -3.29 0.78; O 88: 2.11 -2.20 2.32; Ga 35: 0.39 1.33 3.63; Ga 12: -2.22 2.04 2.56", "O": "atom 96", "is": "the most changed O within 4 Å", "neighbours_(and_how_many_O_each_metal_has)": "Ga at 1.86 Å (4 O), Ga at 1.90 Å (5 O), Ga at 2.13 Å (5 O), Zn at 2.15 Å (3 O)", "from_the_defect_Å": 3.45, "in_the_perfect_film": "Ga at 1.90 Å (6 O), Ga at 1.92 Å (5 O), Zn at 2.09 Å (4 O), Ga at 2.13 Å (6 O)", "moved_from_there_Å": 0.26, "initial-state_shift_in_r²SCAN_eV": -0.08, "of_which_the_change_from_the_perfect_film_eV": 0.26, "absorption_in_the_perfect_film": {"cross-section_in_Mb_at_every_0.5_eV_from_528_eV": {"r²SCAN, whole hole": "0.00 0.00 0.00 0.00 0.00 0.00 0.01 0.03 0.09 0.19 0.35 0.60 1.00 1.35 1.34 1.06 0.77 0.61 0.55 0.51 0.52 0.59 0.65 0.76 0.83 0.78 0.67 0.60 0.61 0.59 0.56 0.54 0.49 0.46 0.43 0.38 0.35 0.36 0.36 0.36 0.37", "r²SCAN, half a hole": "0.00 0.00 0.00 0.00 0.00 0.01 0.02 0.06 0.11 0.18 0.31 0.52 0.82 1.11 1.30 1.28 1.04 0.81 0.66 0.59 0.62 0.63 0.69 0.86 0.99 0.96 0.81 0.76 0.77 0.76 0.75 0.67 0.61 0.58 0.54 0.47 0.44 0.44 0.45 0.45 0.44", "LAK, whole hole": "0.00 0.00 0.00 0.00 0.00 0.00 0.01 0.04 0.10 0.21 0.36 0.62 1.00 1.29 1.26 1.02 0.75 0.59 0.54 0.50 0.49 0.55 0.61 0.71 0.78 0.75 0.64 0.58 0.59 0.56 0.55 0.54 0.50 0.45 0.40 0.37 0.35 0.36 0.35 0.36 0.37"}, "peaks_in_eV_(and_Mb)": {"r²SCAN, whole hole": "534.7 (1.39), 540.0 (0.83)", "r²SCAN, half a hole": "535.2 (1.33), 540.1 (1.00)", "LAK, whole hole": "534.7 (1.32), 540.1 (0.78)"}, "edge_eV": {"r²SCAN, whole hole": 532.71, "r²SCAN, half a hole": 532.81, "LAK, whole hole": 532.66}, "mean_energy_eV": {"r²SCAN, whole hole": 539.12, "r²SCAN, half a hole": 539.51, "LAK, whole hole": 539.12}}, "absorption_with_the_defect": {"cross-section_in_Mb_at_every_0.5_eV_from_528_eV": {"r²SCAN, whole hole": "0.00 0.00 0.00 0.00 0.00 0.00 0.01 0.06 0.19 0.26 0.36 0.58 0.76 0.98 1.20 1.03 0.75 0.69 0.64 0.56 0.55 0.59 0.68 0.77 0.78 0.76 0.84 0.85 0.72 0.60 0.54 0.50 0.44 0.42 0.40 0.36 0.32 0.32 0.33 0.33 0.36", "r²SCAN, half a hole": "0.00 0.00 0.00 0.00 0.00 0.00 0.03 0.12 0.22 0.29 0.37 0.47 0.60 0.86 1.13 1.12 0.97 0.85 0.72 0.65 0.63 0.64 0.72 0.83 0.86 0.88 0.97 1.01 0.92 0.84 0.77 0.65 0.57 0.54 0.50 0.45 0.42 0.40 0.39 0.42 0.46", "LAK, whole hole": "0.00 0.00 0.00 0.00 0.00 0.00 0.01 0.08 0.20 0.26 0.37 0.57 0.74 0.97 1.17 1.00 0.73 0.68 0.60 0.53 0.52 0.55 0.65 0.73 0.73 0.72 0.78 0.81 0.71 0.59 0.52 0.49 0.44 0.42 0.39 0.34 0.32 0.34 0.34 0.33 0.36"}, "peaks_in_eV_(and_Mb)": {"r²SCAN, whole hole": "535.0 (1.20), 541.3 (0.86)", "r²SCAN, half a hole": "535.2 (1.17), 541.3 (1.01)", "LAK, whole hole": "535.0 (1.17), 541.4 (0.82)"}, "edge_eV": {"r²SCAN, whole hole": 532.38, "r²SCAN, half a hole": 532.25, "LAK, whole hole": 532.43}, "mean_energy_eV": {"r²SCAN, whole hole": 539.18, "r²SCAN, half a hole": 539.56, "LAK, whole hole": 539.17}}, "change_from_the_perfect_film_eV": {"edge": {"r²SCAN, whole hole": -0.33, "r²SCAN, half a hole": -0.55, "LAK, whole hole": -0.23}, "mean energy": {"r²SCAN, whole hole": 0.05, "r²SCAN, half a hole": 0.05, "LAK, whole hole": 0.05}}, "run_times": ["r²SCAN ground state, with core levels and field gradients, in VASP, 2 runs (173 to 174 atoms): 588 to 826 s each on 16 vCPUs (AMD EPYC).", "r²SCAN single point with a core hole, and its absorption at that density, in VASP, 2 runs (173 to 174 atoms): 1,761 to 1,964 s each on 16 vCPUs (AMD EPYC).", "r²SCAN single point with half a core hole, and its absorption at that density, in VASP, 2 runs (173 to 174 atoms): 1,348 to 1,374 s each on 16 vCPUs (AMD EPYC, Intel Xeon).", "LAK single point with a core hole, and its absorption at that density, in VASP, 2 runs (173 to 174 atoms): 1,634 to 2,114 s each on 16 vCPUs (AMD EPYC, Intel Xeon).", "LAK ground state, with core levels and field gradients, in VASP, 2 runs (173 to 174 atoms): 458 to 695 s each on 16 vCPUs (Intel Xeon)."]}